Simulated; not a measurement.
{"formula": "Sc4NiGa", "space_group": "P2_1/m", "property": "electric field gradients and quadrupole couplings", "method": {"name": "r²SCAN", "program": "our DFT code", "known_error": "In our tests on 74 crystals, 83 quadrupole couplings of various elements lay typically 10% from the measured ones, and within 25% four times in five, though small ones can be far off."}, "notes": ["The gradients are for atoms at rest. Vzz is the tensor's principal value of largest size. A coupling is the size of eQVzz/h, for the isotope's tabulated quadrupole moment Q (Stone, IAEA, INDC(NDS)-0833, 2021). A site's number counts its element's sites in the structure's order.", "The gradient at Ni is less sure than the known error says. In our repeats of gradients over 0.3 × 10²¹ V/m² that passed our other checks, our DFT code's and VASP's sizes differed by over a quarter at 17 of 48 sites of Ni and 12 of 44 of Ir, against 4% of all others."], "caution": "Some of these results are doubtful; see the notes after them.", "structure": {"cell": {"a": 4.75, "b": 6.331, "c": 7.895, "beta": 97.13}, "sites": [["Sc", "2e", 0.1716, 0.25, 0.0652], ["Sc", "2e", 0.7739, 0.25, 0.6069], ["Sc", "4f", 0.3125, 0.5077, 0.76], ["Ni", "2e", 0.6813, 0.25, 0.9296], ["Ga", "2e", 0.2336, 0.25, 0.4195]], "relaxed_in": "r²SCAN", "starting_structure": "a calculated one from the Alexandria database"}, "values": {"sites": {"Sc1": {"Vzz_1e21_V_per_m2": -0.9, "asymmetry": 0.42, "isotope": "45Sc", "quadrupole_coupling_size_MHz": 4.79, "highest_NQR_line_MHz": 1.01}, "Sc2": {"Vzz_1e21_V_per_m2": -2.76, "asymmetry": 0.44, "isotope": "45Sc", "quadrupole_coupling_size_MHz": 14.7, "highest_NQR_line_MHz": 3.08}, "Sc3": {"Vzz_1e21_V_per_m2": 3.29, "asymmetry": 0.92, "isotope": "45Sc", "quadrupole_coupling_size_MHz": 17.5, "highest_NQR_line_MHz": 3.41}, "Ni": {"Vzz_1e21_V_per_m2": 6.63, "asymmetry": 0.64, "isotope": "61Ni", "quadrupole_coupling_size_MHz": 26.0, "highest_NQR_line_MHz": 13.9}, "Ga": {"Vzz_1e21_V_per_m2": 3.43, "asymmetry": 0.46, "Vzz_axis": "along b", "isotope": "69Ga", "quadrupole_coupling_size_MHz": 14.2, "highest_NQR_line_MHz": 7.33}}}, "ground_state": {"method": "r²SCAN", "program": "our DFT code", "energy_above_hull_meV_per_atom": 77, "magnetic_order": "none"}, "notes_on_the_results": {"notes": ["By Löwdin's projections, Ga's p orbital along the axis of Vzz holds 0.98 electrons, and the two across it 1.03 each on average. These counts move charge from anions to cations, so they compare only between sites with like neighbours, and to about 0.03 electron. In our tests an imbalance of under 0.2 electron followed the gradient poorly.", "At Sc1, Sc2, Sc3 and Ni, a coarser mesh of k-points may change the gradient by up to a quarter, or by 0.04 × 10²¹ V/m² where it is small.", "Where the asymmetry is near 1, Vzz's sign and axis say little."]}, "run_times": {"this_property": ["Our DFT code, r²SCAN single point with electric field gradients, 2 runs (12 atoms): 25 s (800 k-points) and 36 s (360 k-points) on 16 vCPUs.", "Our DFT code, r²SCAN single point (12 atoms, 360 k-points): 22 s on 16 vCPUs (AMD EPYC).", "Together these used 22 vCPU-minutes."]}}